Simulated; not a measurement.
{"formula": "Tl3Cd2SbO6", "space_group": "C2/m", "property": "relaxed structure and formation energy", "method": {"name": "r²SCAN", "program": "our DFT code", "known_error": "On oxides and halides in our tests, it missed measured formation enthalpies by 0.07 eV per atom and volumes by 1% on average. Its competing phases and elements may have used any of our builds. Put on one zero, their energies agreed within 0.13 meV per atom in nine of ten, but about one magnetic run in fifty ended in another state."}, "notes": ["A learned potential took the relaxation's first steps, and DFT finished it. No distortion of lower symmetry was looked for, except any that an order of spins or orbitals brings, so the crystal may be unstable against one.", "The values with spin–orbit coupling rest on a further run, with no atom moved. All the others leave it out. In our tests on six compounds, our DFT code and VASP differed by 0.01 eV per atom on average in the coupling's effect on the formation energy.", "The hull is built from a list of measured and predicted phases of these elements, in the same method. Most of those were relaxed by a learned potential and then loosely by DFT, which in a few left the potential's cell as it was.", "Without spin–orbit coupling, which lowers free atoms of Tl, Pb, Bi and Po, the cohesive energy is too high.", "A label such as Tl1 counts that element's sites, in the structure's order.", "Our list of phases has no other structure of this formula, so none was compared.", "The gap of an oxide of Zn, Cd, In or tetravalent Sn in r²SCAN is often half the real one.", "With spin–orbit coupling a gap in r²SCAN is usually too narrow, so it needn't be nearer the real one than the gap without."], "values": {"formation_energy_eV_per_atom": -1.151, "energy_above_hull_meV_per_atom": 40, "cohesive_energy_eV_per_atom": 3.48, "band_gap_eV": 1.04, "gap_is_direct": false, "least_direct_gap_eV": 1.33, "density_g_per_cm3": 9.32, "volume_Å3_per_atom": 15.67, "magnetic_order": "none", "formation_energy_with_spin_orbit_eV_per_atom": -1.11, "band_gap_with_spin_orbit_eV": 0.91, "least_direct_gap_with_spin_orbit_eV": 1.27, "dimensions_of_bonding": 3, "is_polar": false, "nearest_neighbours_Å": {"Sb–O": 2.01, "Cd–O": 2.28, "Tl–O": 2.72}, "neighbours": {"Tl1": "6 O (4 at 2.81 and 2 at 2.91 Å) and 6 Tl (2 at 3.35 and 4 at 3.39 Å)", "Tl2": "6 O (2 at 2.72, 2 at 2.78 and 2 at 3.06 Å) and 6 Tl at 3.33 to 3.46 Å", "Cd": "6 O (2 at 2.28, 2 at 2.38 and 2 at 2.45 Å) [CdO₆ octahedron, angles 71 to 102°]", "Sb": "6 O (4 at 2.01 and 2 at 2.04 Å) [SbO₆ octahedron]", "O1": "1 Sb at 2.04 Å, 2 Cd at 2.45 Å and 3 Tl (2 at 2.72 and 1 at 2.91 Å)", "O2": "1 Sb at 2.01 Å, 2 Cd at 2.28 and 2.38 Å and 3 Tl (1 at 2.78, 1 at 2.81 and 1 at 3.06 Å)"}, "shortest_distances_of_other_pairs_Å": {"Cd–Sb": 3.37, "Cd–Cd": 3.37, "Tl–Cd": 3.69, "Tl–Sb": 3.73}, "lowest_mixture_of_other_formulas": [{"formula": "Tl5SbO5", "space_group": "Cmc2_1", "share_of_atoms": 0.55, "formation_energy_eV_per_atom": -1.041, "structure_is_from": "the Materials Project"}, {"formula": "CdO", "space_group": "Fm-3m", "share_of_atoms": 0.267, "formation_energy_eV_per_atom": -1.257, "structure_is_from": "the Materials Project"}, {"formula": "Cd2Sb2O7", "space_group": "Fd-3m", "share_of_atoms": 0.183, "formation_energy_eV_per_atom": -1.547, "structure_is_from": "the Materials Project"}], "energy_above_that_mixture_meV_per_atom": 40}, "structure": {"cell": {"a": 5.819, "b": 10.154, "c": 6.602, "beta": 105.36}, "sites": [["Tl", "2a", 0, 0, 0], ["Tl", "4g", 0, 0.3296, 0], ["Cd", "4h", 0, 0.1666, 0.5], ["Sb", "2d", 0, 0.5, 0.5], ["O", "4i", 0.2771, 0, 0.6925], ["O", "8j", 0.2048, 0.3568, 0.6661]], "relaxed_in": "r²SCAN", "before_relaxation": {"source": "a calculated one from the Alexandria database", "space_group": "C2/m", "cell": {"a": 5.906, "b": 10.325, "c": 6.672, "beta": 105.17}, "sites": [["Tl", "2a", 0, 0, 0], ["Tl", "4g", 0, 0.33, 0], ["Cd", "4h", 0, 0.1667, 0.5], ["Sb", "2d", 0, 0.5, 0.5], ["O", "4i", 0.2783, 0, 0.6942], ["O", "8j", 0.2048, 0.3572, 0.6663]]}}, "notes_on_the_results": {"notes": ["Through its 6 O, each Tl shares edges with 6 Tl, 4 Cd and 2 Sb, and corners with 4 Cd and 2 Sb. Through its 6 O, Cd shares edges with 6 Tl, 3 Cd and 3 Sb, and corners with 6 Tl. Through its 6 O, Sb shares edges with 6 Tl and 6 Cd, and corners with 6 Tl.", "The formation energy is relative to hcp Tl, hcp Cd, rhombohedral Sb and O₂ molecules.", "No moments survive from a start with parallel spins.", "The band gap is indirect, from a point near k = (0, 0.38, 0) to the zone-boundary point k = (0, 1, 0). The least direct gap lies at the zone-boundary point k = (0, 0, 0.5). Here k is in the reciprocal axes of the conventional cell."]}, "run_times": {"relaxation_and_ground_state": ["The learned potential PET-MAD, first guess at the structure, which DFT may not use (12 atoms): 13 s on 4 vCPUs (Intel Xeon).", "Our DFT code, r²SCAN single point, 2 runs (12 atoms): 7 s (40 k-points) and 24 s (48 k-points, spin-polarised) on 4 vCPUs (Intel Xeon).", "Our DFT code, r²SCAN relaxation (12 atoms, 48 k-points, 7 steps): 22 s on 4 vCPUs (Intel Xeon).", "Our DFT code, r²SCAN relaxation (12 atoms, 245 k-points, 2 steps): 16 s on 16 vCPUs (Intel Xeon).", "Our DFT code, r²SCAN single point with band energies (12 atoms, 48 k-points, bands at 120 k-points): 10 s on 16 vCPUs (Intel Xeon).", "Our DFT code, r²SCAN single point with band energies (12 atoms, 48 k-points, bands at 30 k-points): 11 s on 4 vCPUs (Intel Xeon).", "Our DFT code, r²SCAN+SOC single point with band energies, 2 runs (12 atoms, 40 k-points): 13 s (bands at 10 k-points) and 16 s (with a search for the band edges over many further k-points) on 16 vCPUs (Intel Xeon).", "Together these used 20 vCPU-minutes."]}}